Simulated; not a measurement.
{"formula": "LaInTe2", "space_group": "Amm2", "property": "band gap under pressure", "method": {"name": "r²SCAN+rVV10, from cells of slightly less and more volume with the shape and atoms relaxed, at 0 K", "program": "dft", "known_error": "In our tests of r²SCAN on nine mostly stiff crystals without moments, the gap's dE/d ln V was on average 1.0 eV from the measured one and its dE/dP 7 meV per GPa, though a soft crystal's error per GPa can be many times that."}, "notes": ["The slopes leave out spin–orbit coupling, which can change them."], "caution": "Some of these results are doubtful; see the notes after them.", "values": {"gap_slope_with_pressure_meV_per_GPa": -15.6, "gap_slope_with_log_volume_eV": 0.81, "least_direct_gap_slope_with_log_volume_eV": 0.0, "hydrostatic_bulk_modulus_GPa": 51.9}, "structure": {"cell": {"a": 4.653, "b": 4.427, "c": 12.048}, "sites": [["La", "2a", 0, 0, 0], ["In", "2b", 0.5, 0, 0.1981], ["Te", "2a", 0, 0, 0.7104], ["Te", "2b", 0.5, 0, 0.4344]], "relaxed_in": "r²SCAN+rVV10", "starting_structure": "a calculated one from the Alexandria database"}, "ground_state": {"method": "r²SCAN+rVV10", "program": "dft", "energy_above_hull_meV_per_atom": 0, "band_gap_eV": 0.31, "band_gap_with_spin_orbit_eV": 0.29, "magnetic_order": "none"}, "notes_on_the_results": {"notes": ["With 1% less and more volume (steps of 0.01 in ln V), and the shape and atoms relaxed, the pressure changes by +0.53 and −0.51 GPa, which is a bulk modulus of 51.9 GPa. Each 1% of volume changes a by 0.33%, b by 0.33% and c by 0.34%.", "The r²SCAN+rVV10 gap changes by −8 meV when squeezed and by +9 meV when stretched, so dE/d ln V is 0.81 eV and dE/dP is −15.6 meV per GPa.", "The least direct gap changes by +1 meV when squeezed and by +1 meV when stretched, so its dE/d ln V is 0.00 eV and its dE/dP is 0.0 meV per GPa. The two sides differ, so that slope is rough.", "A slope of under 1 eV in the volume is within the method's error, so even its sign is unsure.", "The remaining notes are on the crystal's structure and ground state.", "In r²SCAN+rVV10, a gap as narrow as this crystal's is often half the real one, or less."]}, "run_times": {"this_property": ["r²SCAN+rVV10 relaxation in a fixed cell, 6 runs (4 atoms, 324 k-points): from 13 s (1 step) to 39 s (5 steps) on 4 vCPUs (AMD EPYC), summing to 2.8 min.", "r²SCAN+rVV10 single point with band energies, 3 runs (4 atoms, 200 k-points, bands at 52 k-points): 12 to 13 s each on 4 vCPUs (AMD EPYC), summing to 38 s.", "Together these used 14 vCPU-minutes."]}}